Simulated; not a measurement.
{"formula": "CdNiF4", "space_group": "Cmmm", "property": "Bader charges", "method": {"name": "r²SCAN+U (U = 2.4 eV on Ni), with Bader's analysis of the density", "program": "our DFT code", "known_error": "In our tests on over 100 crystals, our DFT code's and VASP's mean charges of an element differed by 0.01 e in the median, and by about 0.3 e at most, in perchlorates, where our DFT code's match a calculation with all the electrons."}, "notes": ["A Bader charge is not an oxidation state: in a salt it's usually smaller, and in an alloy it also counts how the atoms share the space.", "Our own script averages the atoms' charges, and gives any maximum of the density on a bond between two like atoms of a non-metal or metalloid to those atoms.", "The remaining notes are on the crystal's structure and ground state.", "In our tests on five chlorides and bromides, the gap in r²SCAN with a U was up to 1.5 eV too narrow. We have tested no fluoride, whose gap may be several eV too narrow.", "r²SCAN+U can choose the wrong magnetic order, or give one to a crystal that really has none."], "structure": {"cell": {"a": 6.95, "b": 6.978, "c": 3.252}, "sites": [["Cd", "2a", 0, 0, 0], ["Ni", "2c", 0.5, 0, 0.5], ["F", "4h", 0.2153, 0, 0.5], ["F", "4i", 0, 0.3195, 0]], "relaxed_in": "r²SCAN+U (U = 2.4 eV on Ni)", "starting_structure": "a calculated one from the Alexandria database"}, "values": {"mean_charges_e": {"Cd": 1.52, "Ni": 1.51, "F": -0.76}, "mean_basin_volumes_Å3": {"Cd": 14.0, "Ni": 9.3, "F": 13.9}}, "ground_state": {"method": "r²SCAN+U", "program": "our DFT code", "energy_above_hull_meV_per_atom": 49, "magnetic_order": "antiferromagnetic"}, "run_times": {"this_property": ["Our DFT code, r²SCAN+U single point with Bader charges (12 atoms, 256 k-points, spin-polarised): 28 s on 16 vCPUs (Intel Xeon)."]}}